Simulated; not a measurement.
{"formula": "Ba3NbV2O9", "space_group": "Cm", "property": "orbital make-up of the electronic states", "method": {"name": "r²SCAN+U (U = 1 eV on V), with Löwdin's projections of the states", "program": "our DFT code", "known_error": "In our tests on eleven compounds of Cr to Ni, VASP's U, which acts on other orbitals than our DFT code's, gave the d states 1 to 9 points more of the valence edge, in one made the lowest empty state another band's, and moved the d states' centre up by up to 0.4 eV and the anion's p down by up to 0.6 in the five where those were compared, while another choice of orbitals often changes a share by 10 to 60% of itself."}, "notes": ["Our DFT code projects the states on free atoms' orbitals, made orthogonal by Löwdin's method, and our own script averages over energy, so counts and shares are approximate.", "A shell's centre is the mean energy of the middle 80% of its filled states, over all its element's atoms, and its marks are the means around their 10% and 90% points. Its count includes its share of the bonds, so a formally empty shell has one too.", "What a shell has below the lowest energy that is counted, as in the 2s bands of N, O and F, is left out, so its count can be short.", "Energies are from the valence-band top, and states are counted down to −12 eV, or −17 for Ba 5p. A shell may have gaps between its marks, so its centre is a mean and needn't be a level. Weight in a distant band can pull a mark far out, and the centre too.", "The U lowers the filled states of the shell that it acts on and raises the empty ones, so these figures depend on its size.", "The shares of the highest filled and the lowest empty state are means over any states that are degenerate with them. Those within 0.3 eV can differ, since a flatter band nearby can outweigh that state.", "The rest of the states lies in shells that aren't named, such as most elements' outer s, or in no orbital, as between the atoms. Most metals' empty p shells aren't projected on, so their neighbours' counts and shares take in part of that weight.", "The empty d shell of Ba is projected on for the shares, and not for the counts.", "The d shell of Ba is wide enough to take in part of the neighbours' states, so its weight in the filled states can be too high.", "These states are calculated without spin–orbit coupling, which would split Ba 5p.", "The remaining notes are on the crystal's structure and ground state.", "In our tests on oxides, the gap in r²SCAN with a U missed measured ones by 0.5 eV on average, and was about as often too wide as too narrow.", "r²SCAN+U can choose the wrong magnetic order, or give one to a crystal that really has none.", "With a U, an order of the d orbitals can distort a crystal far more than it really does."], "caution": "The crystal's structure or ground state is in some doubt; see the notes after the results.", "values": {"filled_shells": {"Ba 5p": {"electrons_per_atom": 5.9, "centre_eV": -11.53, "lower_mark_eV": -11.9, "upper_mark_eV": -9.6}, "Nb 4d": {"electrons_per_atom": 2.6, "centre_eV": -4.83, "lower_mark_eV": -6.4, "upper_mark_eV": -3.2}, "V 3d": {"electrons_per_atom": 3.1, "centre_eV": -2.92, "lower_mark_eV": -5.4, "upper_mark_eV": -0.1}, "O 2p": {"electrons_per_atom": 5.1, "centre_eV": -3.49, "lower_mark_eV": -5.5, "upper_mark_eV": -1.9}}, "shares_within_0.3_eV_of_the_valence_band_top_percent": {"V 3d": 70, "O 2p": 25, "Nb 4d": 2, "Ba 5d": 2, "the rest": 1}, "shares_within_0.3_eV_of_the_conduction_band_bottom_percent": {"V 3d": 72, "O 2p": 20, "Nb 4d": 4, "Ba 5d": 2, "the rest": 2}, "shares_of_the_highest_filled_state_percent": {"V 3d": 69, "O 2p": 28, "Nb 4d": 1, "Ba 5d": 1, "the rest": 1}, "shares_of_the_lowest_empty_state_percent": {"V 3d": 75, "O 2p": 17, "Ba 5d": 3, "Nb 4d": 3, "the rest": 1}}, "structure": {"cell": {"a": 9.846, "b": 5.679, "c": 6.965, "beta": 90.03}, "sites": [["Ba", "2a", 0, 0, 0], ["Ba", "2a", 0.3323, 0, 0.6701], ["Ba", "2a", 0.666, 0, 0.3326], ["Nb", "2a", 0.0001, 0, 0.4997], ["V", "2a", 0.3301, 0, 0.1598], ["V", "2a", 0.6666, 0, 0.8482], ["O", "2a", 0.1611, 0, 0.335], ["O", "2a", 0.5113, 0, 0.9872], ["O", "2a", 0.8266, 0, 0.6682], ["O", "4b", 0.0808, 0.2469, 0.6667], ["O", "4b", 0.2522, 0.2521, 0.9991], ["O", "4b", 0.4151, 0.2494, 0.334]], "relaxed_in": "r²SCAN+U (U = 1 eV on V)", "starting_structure": "a calculated one from the Alexandria database"}, "ground_state": {"method": "r²SCAN+U", "program": "our DFT code", "energy_above_hull_meV_per_atom": 19, "magnetic_order": "antiferromagnetic", "kind_of_order_is_decided_in_this_method": false}, "notes_on_the_results": {"notes": ["The highest energy at which Ba 5p holds most of the states is −11.19 eV, and the next band begins 4.90 eV above that.", "The remaining notes are on the crystal's structure and ground state.", "The crystal's relaxation began in space group P-3m1 with 15 atoms in the primitive cell, and didn't keep that symmetry.", "The lowest calculated mixture of competing phases rests on the fitted energy of V, with which that metal's compounds are usually off by 0.1 eV for each of its atoms, and seldom by over 0.3. Alloys and other metal-rich compounds of V are left out in r²SCAN+U, and one of them might lower the mixture.", "Against the structure on which the magnetic orders were first compared, the lowest one's relaxation shifts atoms by up to 0.08 Å.", "The electrons with a U may settle in several states, and this is the lowest that a search found in this cell."]}, "run_times": {"this_property": ["Our DFT code, r²SCAN+U single point with density of states, 2 runs (30 atoms, 60 k-points, 480-point k-mesh for the density of states, spin-polarised): 7.0 to 7.8 min each on 16 vCPUs (AMD EPYC).", "Of these, the runs added for the analysis of the shells (methods run: r²SCAN+U) used 1.9 vCPU-hours.", "Of these, the runs added for the analysis of the band edges (methods run: r²SCAN+U) used 2.1 vCPU-hours.", "A calculation may also rest on runs that weren't added for it."]}}